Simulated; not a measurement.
{"formula": "NaLiCO3", "space_group": "P-6", "property": "relaxed structure and formation energy", "method": {"name": "r²SCAN", "program": "dft", "known_error": "On oxides and halides in our tests, it missed measured formation enthalpies by 0.07 eV per atom and volumes by 1% on average. Its competing phases and elements may have used any of our builds. Put on one zero, their energies agreed within 0.13 meV per atom in nine of ten, but about one magnetic run in fifty ended in another state."}, "notes": ["A learned potential took the relaxation's first steps, and DFT finished it. No distortion of lower symmetry was looked for, except any that an order of spins or orbitals brings, so the crystal may be unstable against one.", "The hull is built from a list of measured and predicted phases of these elements, in the same method. Most of those were relaxed by a learned potential and then loosely by DFT, which in a few left the potential's cell as it was.", "A label such as Na1 counts that element's sites, in the structure's order.", "The formation energy is relative to bcc Na, bcc Li, graphite and O₂ molecules.", "The relaxed crystal is itself among the listed phases, one from the Materials Project.", "The gap in r²SCAN is typically 20 to 30% too narrow, by our tests."], "structure": {"cell": {"a": 14.302, "c": 3.28}, "sites": [["Na", "3j", 0.077, 0.2175, 0], ["Na", "3j", 0.1077, 0.5358, 0], ["Na", "3j", 0.4526, 0.2127, 0], ["Li", "3k", 0.2093, 0.7685, 0.5], ["Li", "3k", 0.2275, 0.1413, 0.5], ["Li", "3k", 0.5126, 0.414, 0.5], ["C", "1b", 0, 0, 0.5], ["C", "1d", "1/3", "2/3", 0.5], ["C", "1f", "2/3", "1/3", 0.5], ["C", "3j", 0.0151, 0.6804, 0], ["C", "3k", 0.3421, 0.0119, 0.5], ["O", "3j", 0.1165, 0.7107, 0], ["O", "3j", 0.2493, 0.233, 0], ["O", "3j", 0.4213, 0.3659, 0], ["O", "3k", 0.0813, 0.3376, 0.5], ["O", "3k", 0.0938, 0.0081, 0.5], ["O", "3k", 0.2403, 0.5799, 0.5], ["O", "3k", 0.3351, 0.0983, 0.5], ["O", "3k", 0.4355, 0.019, 0.5], ["O", "3k", 0.5722, 0.3232, 0.5]], "relaxed_in": "r²SCAN", "before_relaxation": {"source": "a calculated one from the Materials Project", "space_group": "P-6", "cell": {"a": 14.514, "c": 3.361}, "sites": [["Na", "3j", 0.0781, 0.218, 0], ["Na", "3j", 0.1089, 0.5349, 0], ["Na", "3j", 0.4534, 0.2113, 0], ["Li", "3k", 0.2072, 0.7668, 0.5], ["Li", "3k", 0.2273, 0.1408, 0.5], ["Li", "3k", 0.5124, 0.4136, 0.5], ["C", "1b", 0, 0, 0.5], ["C", "1d", "1/3", "2/3", 0.5], ["C", "1f", "2/3", "1/3", 0.5], ["C", "3j", 0.0136, 0.6792, 0], ["C", "3k", 0.3419, 0.0111, 0.5], ["O", "3j", 0.1146, 0.7089, 0], ["O", "3j", 0.2503, 0.2333, 0], ["O", "3j", 0.4219, 0.365, 0], ["O", "3k", 0.0815, 0.3376, 0.5], ["O", "3k", 0.0927, 0.0066, 0.5], ["O", "3k", 0.2413, 0.5795, 0.5], ["O", "3k", 0.3355, 0.0974, 0.5], ["O", "3k", 0.4348, 0.0178, 0.5], ["O", "3k", 0.5721, 0.322, 0.5]]}}, "values": {"formation_energy_eV_per_atom": -1.953, "energy_above_hull_meV_per_atom": 0, "cohesive_energy_eV_per_atom": 5.08, "band_gap_eV": 5.27, "gap_is_direct": false, "least_direct_gap_eV": 5.31, "density_g_per_cm3": 2.31, "volume_Å3_per_atom": 10.76, "magnetic_order": "none", "dimensions_of_bonding": 3, "is_polar": false, "nearest_neighbours_Å": {"C–O": 1.28, "Li–O": 1.86, "Na–O": 2.33}, "neighbours": {"Na1": "6 O (5 at 2.33 to 2.36 and 1 at 2.88 Å) [2 more O at 3.12 Å]", "Na2": "6 O at 2.34 to 2.69 Å [distorted NaO₆ trigonal prism; 2 more O at 3.13 Å]", "Na3": "5 O (4 at 2.33 and 1 at 2.45 Å) [distorted NaO₅ square pyramid; 3 more O at 3.06 to 3.12 Å]", "Li1 and Li2": "4 O at 1.90 to 2.02 Å [LiO₄ tetrahedron, angles 104 to 116°]", "Li3": "4 O (1 at 1.86, 1 at 1.88 and 2 at 1.99 Å) [LiO₄ tetrahedron, angles 102 to 129°]", "C1, C2, C3, C4 and C5": "3 O at 1.28 to 1.29 Å", "O1": "1 C at 1.29 Å, 2 Li at 2.01 Å and 2 Na at 2.44 and 2.88 Å", "O2": "1 C at 1.29 Å, 2 Li at 2.02 Å and 1 Na at 2.36 Å", "O3": "1 C at 1.29 Å, 2 Li at 1.99 Å and 2 Na at 2.45 and 2.69 Å", "O4, O5, O6, O7, O8 and O9": "1 C at 1.28 to 1.29 Å, 1 Li at 1.86 to 1.93 Å and 2 Na at 2.33 to 2.41 Å"}, "shortest_distances_of_other_pairs_Å": {"Na–C": 2.96, "Na–Li": 3.04, "Na–Na": 3.28, "Li–Li": 3.28}, "lowest_mixture_of_other_formulas": [{"formula": "Li2CO3", "space_group": "C2/c", "share_of_atoms": 0.5, "formation_energy_eV_per_atom": -2.024, "structure_is_from": "the Materials Project"}, {"formula": "Na2CO3", "space_group": "P2_1/c", "share_of_atoms": 0.5, "formation_energy_eV_per_atom": -1.877, "structure_is_by_analogy": true}], "energy_above_that_mixture_meV_per_atom": -2}, "measured": ["Measured on NaLiCO3 (P1): volume 10.78 Å³/atom (295 K, diffraction)."], "notes_on_the_results": {"notes": ["Through its 6 O, Na1 shares edges with 2 Na, 2 Li and 1 C, and corners with 1 Na (Na–O–Na 177°), 4 Li and 4 C. Through its 6 O, Na2 shares edges with 2 Na, 2 Li and 1 C, and corners with 2 Na (Na–O–Na 159 to 177°), 4 Li and 4 C. Through its 5 O, Na3 shares edges with 2 Na and 2 Li, and corners with 1 Na (Na–O–Na 159°), 2 Li and 5 C. Through its 4 O, Li1 shares edges with 2 Na, and corners with 4 Na, 2 Li (Li–O–Li 109°) and 4 C. Through its 4 O, Li2 shares corners with 6 Na, 2 Li (Li–O–Li 108°) and 4 C. Through its 4 O, Li3 shares edges with 4 Na, and corners with 2 Li (Li–O–Li 111°) and 4 C. Through their 3 O, C1 to C3 and C5 each share corners with 6 Na and 3 Li. Through its 3 O, C4 shares edges with 2 Na, and corners with 1 Na and 6 Li.", "Another structure of this formula, a measured one (COD 2004377) in space group P1, lies 1 meV per atom below the crystal, which counts as a tie, and has nearly the same volume.", "No moments survive from a start with parallel spins.", "The band gap is indirect, from A to Γ. The least direct gap lies at Γ."]}, "run_times": {"relaxation_and_ground_state": ["The learned potential PET-MAD, first guess at the structure, which DFT may not use (54 atoms): 16 s on 4 vCPUs (AMD EPYC).", "r²SCAN single point, 2 runs (54 atoms): 21 s (28 k-points, spin-polarised) and 21 s (99 k-points) on 16 vCPUs (AMD EPYC).", "r²SCAN relaxation (54 atoms, 28 k-points, 5 steps): 17 s on 16 vCPUs (AMD EPYC).", "r²SCAN single point with band energies, 2 runs (54 atoms, 28 k-points): 20 s (bands at 12 k-points) and 36 s (bands at 44 k-points) on 16 vCPUs (AMD EPYC).", "Together these used 32 vCPU-minutes."]}}